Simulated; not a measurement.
{"formula": "K4SnSe4", "space_group": "Pnma", "property": "orbital make-up of the electronic states", "method": {"name": "r²SCAN+rVV10, with Löwdin's projections of the states", "program": "our DFT code", "known_error": "In our tests on 61 crystals, our DFT code and VASP agreed within 0.05 eV on a centre and 1 point on a share nine times in ten, but another choice of orbitals often changes a share by 10 to 60% of itself, and typically moves a centre by 0.1 eV, or by 0.3 for an early metal's d and 0.7 for a metal's p."}, "notes": ["Our DFT code projects the states on free atoms' orbitals, made orthogonal by Löwdin's method, and our own script averages over energy, so counts and shares are approximate.", "A shell's centre is the mean energy of the middle 80% of its filled states, over all its element's atoms, and its marks are the means around their 10% and 90% points. Its count includes its share of the bonds, so a formally empty shell has one too.", "Energies are from the valence-band top, and states are counted down to −17 eV. A shell may have gaps between its marks, so its centre is a mean and needn't be a level. Weight in a distant band can pull a mark far out, and the centre too.", "The shares of the highest filled and the lowest empty state are means over any states that are degenerate with them. Those within 0.3 eV can differ, since a flatter band nearby can outweigh that state.", "These states are calculated without spin–orbit coupling, which would split Se 4p and Sn 5p.", "The remaining notes are on the crystal's structure and ground state.", "The gap in r²SCAN+rVV10 is typically 20 to 30% too narrow, by our tests."], "caution": "Some of these results are doubtful; see the notes after them.", "structure": {"cell": {"a": 14.338, "b": 10.193, "c": 8.368}, "sites": [["K", "4a", 0, 0, 0], ["K", "4c", 0.0791, 0.25, 0.4903], ["K", "8d", 0.2238, 0.5492, 0.342], ["Sn", "4c", 0.3339, 0.25, 0.2398], ["Se", "4c", 0.17, 0.25, 0.1194], ["Se", "4c", 0.3245, 0.25, 0.5439], ["Se", "8d", 0.0826, 0.5475, 0.6469]], "relaxed_in": "r²SCAN+rVV10", "starting_structure": "a calculated one from the Materials Project"}, "values": {"filled_shells": {"K 3p": {"electrons_per_atom": 6.0, "centre_eV": -13.21, "lower_mark_eV": -13.4, "upper_mark_eV": -13.0}, "Sn 5s": {"electrons_per_atom": 1.2, "centre_eV": -7.38, "lower_mark_eV": -12.3, "upper_mark_eV": -5.9}, "Sn 5p": {"electrons_per_atom": 2.2, "centre_eV": null, "lower_mark_eV": null, "upper_mark_eV": -2.2}, "Se 4p": {"electrons_per_atom": 5.0, "centre_eV": -1.05, "lower_mark_eV": -3.1, "upper_mark_eV": -0.2}}, "shares_within_0.3_eV_of_the_valence_band_top_percent": {"Se 4p": 96, "Sn 5p": 1, "the rest": 4}, "shares_within_0.3_eV_of_the_conduction_band_bottom_percent": {"Se 4p": 37, "Sn 5s": 17, "the rest": 46}, "shares_of_the_highest_filled_state_percent": {"Se 4p": 96, "the rest": 3}, "shares_of_the_lowest_empty_state_percent": {"Se 4p": 29, "Sn 5s": 14, "the rest": 57}}, "ground_state": {"method": "r²SCAN+rVV10", "program": "our DFT code", "energy_above_hull_meV_per_atom": 0, "magnetic_order": "none"}, "notes_on_the_results": {"notes": ["Part of Sn 5p lies far down, among the s bands, which pull its lower mark down to −11.4 eV, and can pull its centre too, which comes out at −4.43 eV, so neither is given as a value.", "The highest energy at which K 3p holds most of the states is −13.05 eV, and the next band begins 0.70 eV above that.", "The rest of the states lies in shells that aren't named, such as most elements' outer s, or in no orbital, as between the atoms. At the conduction-band bottom it is so large that the named shells are a poor description. Most metals' empty p shells aren't projected on, so their neighbours' counts and shares take in part of that weight.", "The remaining notes are on the crystal's structure and ground state.", "Learned potentials relaxed some other structures of this formula and put them higher, and DFT didn't calculate them, so one may still be lower."]}, "run_times": {"this_property": ["Our DFT code, r²SCAN+rVV10 single point with density of states (36 atoms, 3×3×3 k-mesh, 168-point k-mesh for the density of states): 3.6 min on 16 vCPUs (AMD EPYC)."]}}